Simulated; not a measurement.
{"formula": "LaNiAl6", "space_group": "P4/mmm", "property": "Bader charges", "method": {"name": "r²SCAN, with Bader's analysis of the density", "program": "our DFT code", "known_error": "In our tests on over 100 crystals, our DFT code's and VASP's mean charges of an element differed by 0.01 e in the median, and by about 0.3 e at most, in perchlorates, where our DFT code's match a calculation with all the electrons."}, "notes": ["Sites are numbered by element in the order of the structure's list, and are given only where an element's atoms differ by 0.05 e or more.", "A Bader charge is not an oxidation state: in a salt it's usually smaller, and in an alloy it also counts how the atoms share the space.", "Our own script averages the atoms' charges, and gives any maximum of the density on a bond between two like atoms of a non-metal or metalloid to those atoms.", "Electrons between the atoms, as in an electride, count as an atom's unless the density has a maximum there."], "structure": {"cell": {"a": 4.227, "c": 8.319}, "sites": [["La", "1a", 0, 0, 0], ["Ni", "1b", 0, 0, 0.5], ["Al", "2h", 0.5, 0.5, 0.151], ["Al", "4i", 0, 0.5, 0.3421]], "relaxed_in": "r²SCAN", "starting_structure": "a calculated one from the Alexandria database"}, "values": {"mean_charges_e": {"La": 1.3, "Ni": -3.18, "Al": 0.41}, "charges_of_unlike_sites_e": {"Al1": -0.91, "Al2": 1.07}, "mean_basin_volumes_Å3": {"La": 23.1, "Ni": 28.3, "Al": 15.7}, "electrons_outside_the_atoms_per_formula_unit": 0.58}, "ground_state": {"method": "r²SCAN", "program": "our DFT code", "energy_above_hull_meV_per_atom": 0, "magnetic_order": "none"}, "notes_on_the_results": {"notes": ["The density has maxima away from the nuclei, whose 0.58 electrons per formula unit belong to no atom.", "The basins leave out 2% of the cell, where the density is under 0.001 electrons per bohr³ or belongs to no atom."]}, "run_times": {"this_property": ["Our DFT code, r²SCAN single point with Bader charges (8 atoms, 576 k-points): 18 s on 4 vCPUs (AMD EPYC)."]}}